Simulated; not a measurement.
{"formula": "Al8SbAs7", "space_group": "F-43m", "property": "a dopant's or impurity's charge states, levels and formation energy", "of": {"defect": "interstitial Pd"}, "series": ["Guests between the atoms in Al8SbAs7 (F-43m)", "Pd between the atoms in different crystals"], "results": {"r²SCAN": {"method": {"name": "r²SCAN supercell at one k-point, searched from several starting structures in PBEsol, corrected for its size, and set against HSE06's band edges, with the energies of the states that are stable or nearly so from a larger supercell of 128 atoms at four k-points", "program": "VASP 6.6.1 for the supercells and the alignment of the band edges, and our DFT code for the host's permittivities, gap in HSE06 and competing phases, with our own scripts for the search, the relaxations and the size correction", "known_error": "As it's run here, against 10 measured levels of interstitials (all in Si or Ge), this method was 0.08 eV off on average, or 7% of the gap (18% at worst), where guessing mid-gap is 27% off. Any that it didn't find in the gap (2) count as at its edge. That passed our mark. As it's run here, against 33 measured levels of 4d and 5d metals on a site (21 in Si or Ge), this method was 0.18 eV off on average, or 14% of the gap (35% at worst), and mostly too high, where guessing mid-gap is 26% off. Any that it didn't find in the gap (5) count as at its edge. That passed our mark. The tests of the method as it's run here weren't blind: the calculation, and our rules for which values count, were refined after results on those cases had been seen, though nothing was fitted to them. Formation energies were checked only for 8 interstitial 3d metals in Si, and were 0.43 eV (16%) from measured ones on average, and mostly too low.", "formation_energies": "They are VASP's, all lowered by 0.02 eV, which is our DFT code's difference from it on single points at a charge of 0, each with its own elements. That is because VASP's PAW files here are lighter."}, "values": {"host_band_gap_in_HSE06_eV": 1.65, "stable_charges": [1, 0], "transition_levels": [{"charges": "+1/0", "above_valence_band_eV": 0.3, "below_conduction_band_eV": 1.35}], "formation_energy_with_fermi_level_at_valence_band_top_eV": {"+2": 2.2, "+1": 1.8, "0": 2.1, "-1": 4.06, "-2": 6.22}, "formation_energy_with_fermi_level_in_mid_gap_eV": 2.1, "growth_for_these_energies": {"favours_the_defect": "most", "chemical_potentials_from_elements_at_0_K_eV": {"Pd": -1.31}, "in_equilibrium_with": ["the phases into which the crystal would decompose, in its place", "elemental Sb", "solid AlSb from the Materials Project", "solid PdAl from the Materials Project"]}, "unpaired_electrons": {"+1": 1, "0": 0}, "capture_of_a_carrier": {"check_of_the_relaxation_energy": {"method": "r²SCAN in VASP, on its own structures, corrected for each cell's size", "in_the_first_supercell_at_one_k_point_eV": 0.17, "in_128_atoms_with_four_k_points_eV": 0.13, "note": "With those four the defect's level is a partly filled band, which can hide a real Jahn–Teller distortion, so that cell's value may itself be too low."}, "charge_before": 1, "captures": "electron", "zero_phonon_line_eV": 1.35, "relaxation_energy_eV": 0.17, "mean_phonon_energy_meV": null, "huang_rhys_factor": null, "classical_barrier_to_nonradiative_capture_eV": null, "emission_peak_if_radiative_eV": 1.18, "emission_width_at_300_K_eV": 0.24}}, "bader_charges": {"method": "Bader's partition of r²SCAN's density in our DFT code, on VASP's structures and spins, in units of e. They are usually much smaller than formal charges.", "by_the_cell's_charge": {"+1": {"guest": -0.8, "nearest_neighbours": [{"element": "Al", "count": 3, "mean_charge": 2.06, "in_the_perfect_crystal": 2.07}, {"element": "Sb", "count": 1, "mean_charge": -1.35, "in_the_perfect_crystal": -1.97}, {"element": "As", "count": 2, "mean_charge": -1.82, "in_the_perfect_crystal": -2.09}]}, "0": {"guest": -0.63, "nearest_neighbours": [{"element": "Al", "count": 6, "mean_charge": 2.08, "in_the_perfect_crystal": 2.08}, {"element": "As", "count": 4, "mean_charge": -1.96, "in_the_perfect_crystal": -2.09}]}}}, "second_code": {"method": "Our DFT code repeated the stable states in r²SCAN as single points on VASP's structures and spins, with its own PAW files and its own energies of the elements. It then searched each for a lower electronic state, with the spin free and the atoms held. The structures, the band edges, any change in a larger supercell and any hydrogen-like estimate are taken from the first calculation, so those aren't checked.", "levels_above_valence_band": {"(+1/0)": {"VASP_eV": 0.3, "dft_eV": 0.29, "difference_as_percent_of_the_gap": -0.8}}, "formation_energy_from_the_elements_in_mid_gap": {"VASP_eV": 0.81, "dft_eV": 0.79, "difference_as_percent": -2.4}, "search_by_charge": {"+1": "It found no state more than 0.05 eV lower.", "0": "It found no state more than 0.05 eV lower."}}, "g0w0": {"method": "Our DFT code ran G₀W₀ from r²SCAN, without spin–orbit coupling, on the host's own cell, with a k-mesh of 2×2×2, and on the defect's closed shells, with the supercell's 64 sites and one k-point. A closed shell's quasiparticle gives the level with the atoms held, and our own code corrects that for the cell's size, taking its charge as a point. VASP's energy of the relaxation that follows is added where an electron leaves, and subtracted where one arrives. A level that takes several electrons at once is the mean of its steps. These levels weren't converged in the cell's size or checked against measurements, and a d or f level can depend strongly on the functional from which G₀W₀ starts.", "host's_gap_eV": 1.96, "levels": {"(+1/0)": {"r²SCAN's_level_as_percent_of_HSE06's_gap": 18, "G₀W₀'s_level_above_its_valence_band_eV": 0.22, "as_percent_of_its_gap": 11, "steps": [{"from_charge": 0, "to_charge": 1, "G₀W₀'s_level_with_the_atoms_held_eV": 0.03, "r²SCAN's_relaxation_energy_eV": 0.27, "change_in_a_larger_supercell_eV": -0.08}]}}}}, "HSE06": {"method": {"name": "HSE06 supercell at one k-point, with the atoms relaxed from where r²SCAN left them after a search in PBEsol, and corrected for its size, with r²SCAN's changes of energy in a larger supercell of 128 atoms at four k-points", "program": "Our DFT code, after the semilocal runs in VASP 6.6.1, with our own scripts for the search, the relaxations and the size correction", "known_error": "As it's run here, against 9 measured levels of interstitials (all in Si or Ge), this method was 0.13 eV off on average, or 12% of the gap (28% at worst), where guessing mid-gap is 26% off. Any that it didn't find in the gap (2) count as at its edge. That missed our pass mark, since it lacked over a fifth of the levels. It gave no value for 1 more. As it's run here, against 33 measured levels of 4d and 5d metals on a site (21 in Si or Ge), this method was 0.12 eV off on average, or 10% of the gap (32% at worst), and mostly too high, where guessing mid-gap is 26% off. Any that it didn't find in the gap (6) count as at its edge. That passed our mark. The tests of the method as it's run here weren't blind: the calculation, and our rules for which values count, were refined after results on those cases had been seen, though nothing was fitted to them."}, "values": {"host_band_gap_eV": 1.66, "stable_charges": [1, 0], "transition_levels": [{"charges": "+1/0", "above_valence_band_eV": 0.14, "below_conduction_band_eV": 1.52}]}}, "DD-RSH-CAM": {"method": {"name": "DD-RSH-CAM supercell at one k-point, with the atoms relaxed from where r²SCAN left them after a search in PBEsol, and corrected for its size, with r²SCAN's changes of energy in a larger supercell of 128 atoms at four k-points", "program": "Our DFT code, after the semilocal runs in VASP 6.6.1, with our own scripts for the search, the relaxations and the size correction", "known_error": "As it's run here, against 9 measured levels of interstitials (all in Si or Ge), this method was 0.23 eV off on average, or 20% of the gap (54% at worst), and mostly too high, where guessing mid-gap is 26% off. Any that it didn't find in the gap (2) count as at its edge. That missed our pass mark, since it lacked over a fifth of the levels. It gave no value for 1 more. As it's run here, against 31 measured levels of 4d and 5d metals on a site (21 in Si or Ge), this method was 0.17 eV off on average, or 13% of the gap (32% at worst), and mostly too high, where guessing mid-gap is 25% off. Any that it didn't find in the gap (6) count as at its edge. That passed our mark. It gave no value for 2 more. The tests of the method as it's run here weren't blind: the calculation, and our rules for which values count, were refined after results on those cases had been seen, though nothing was fitted to them."}, "values": {"host_band_gap_eV": 1.78, "stable_charges": [1, 0], "transition_levels": [{"charges": "+1/0", "above_valence_band_eV": 0.21, "below_conduction_band_eV": 1.57}], "capture_of_a_carrier": {"check_of_the_relaxation_energy": {"method": "r²SCAN in VASP, on its own structures, corrected for each cell's size", "in_the_first_supercell_at_one_k_point_eV": 0.17, "in_128_atoms_with_four_k_points_eV": 0.13, "note": "With those four the defect's level is a partly filled band, which can hide a real Jahn–Teller distortion, so that cell's value may itself be too low."}, "charge_before": 1, "captures": "electron", "zero_phonon_line_eV": 1.57, "relaxation_energy_eV": 0.21, "mean_phonon_energy_meV": null, "huang_rhys_factor": null, "classical_barrier_to_nonradiative_capture_eV": null, "emission_peak_if_radiative_eV": 1.36, "emission_width_at_300_K_eV": 0.26}}}}, "agreement": "The functionals r²SCAN, HSE06 and DD-RSH-CAM agree that this defect can turn positive (a donor level), and that it is stable at a charge of +1 and 0. A level counts here however deep it is, and needn't dope the crystal. The one level that can be compared is (+1/0): r²SCAN, HSE06 and DD-RSH-CAM put it 18%, 8% and 12% of the way up their gaps, and differ by 10% of the gap. These results aren't independent: the hybrids start from r²SCAN's structures and spins, or from each other's, and try no other charge, and r²SCAN takes HSE06's band edges.", "formation_energy_from_the_elements_in_mid_gap": {"about": "The guest comes from its element at 0 K, and any atom that it replaces returns to its own, so no compound limits their chemical potentials. The Fermi level is in the middle of HSE06's gap, and each method has its own lowest charge there. The elements have r²SCAN's structures and magnetic orders in each method, but for weak moments and moves worth under 0.05 eV, and any change that r²SCAN found in a larger supercell is added in each. Unless it's noted otherwise, the r²SCAN and rev-vdW-DF2 values are VASP's, shifted by our DFT code's difference from it on single points in r²SCAN. The HSE06 value comes from the same code and supercells as its levels, with no dispersion forces. The rev-vdW-DF2 value comes from single points in VASP on r²SCAN's structures and spins, at each charge within 0.5 eV of the lowest in r²SCAN. HSE06's and rev-vdW-DF2's formation energies haven't been checked against measurements. HSE06's value rests on elemental Pd, and a hybrid is poorly suited to a metal with partly filled d bands.", "r²SCAN": {"program": "VASP, shifted towards our DFT code", "charge": 0, "energy_eV": 0.79}, "HSE06": {"program": "our DFT code", "charge": 0, "energy_eV": 0.35, "by_charge_with_fermi_level_at_valence_band_top_eV": {"+1": 0.2, "0": 0.35}}, "rev-vdW-DF2": {"program": "VASP, shifted towards our DFT code", "charge": 0, "energy_eV": 0.76}, "agreement": {"on_the_sign": "they agree", "spread_eV": 0.44, "spread_as_percent_of_the_mean_size": 69}}, "explaining_quantities": {"about": "These are for the first supercell, and the charges that came out stable, except those whose energy is only an estimate. Each functional relaxes from the last one's structure, and stops once it's predicted to gain under 8 meV more (16 in r²SCAN, after its first step), so distances may be a few hundredths of an Å off its own minimum, or still the last one's. One k-point can split bonds that should be equal, by as much as 6% for a soft centre in a narrow gap, and so a splitting of that size doesn't show a real distortion. A guest's move off its site may be false too. Orbitals are Kohn–Sham ones at the supercell's one k-point, which misses the band edges, and count from that functional's own valence-band top with no correction for the cell's charge, so they aren't transition levels. The nearest atoms needn't all be bonded.", "host_band_edges_on_r²SCAN's_structure_with_the_mean_potentials_aligned": {"r²SCAN": {"valence_band_top_eV": 0.0, "conduction_band_bottom_eV": 1.37}, "HSE06": {"valence_band_top_eV": -0.25, "conduction_band_bottom_eV": 1.4}}, "host_static_permittivity_in_r²SCAN_principal_values": [10.5, 10.5, 10.5], "r²SCAN": {"moments_and_shares": "within VASP's atomic spheres", "by_charge": {"+1": {"nearest_atoms_Å": {"As": [2.51, 2.52], "Al": [2.54, 2.55, 2.57], "Sb": [2.59]}, "largest_move_of_a_host_atom_Å": 0.23, "the_cell's_moment_μB": 1, "moment_on_the_guest_μB": 0.14, "highest_filled_orbital": {"eV": 0.0, "percent_on_the_guest": 17}, "lowest_empty_orbital": {"eV": 0.34, "percent_on_the_guest": 25}}, "0": {"nearest_atoms_Å": {"As": [2.56, 2.57, 2.58, 2.78], "Al": [2.62, 2.64, 2.64, 3.04, 3.04, 3.06]}, "largest_move_of_a_host_atom_Å": 0.16, "the_cell's_moment_μB": 0, "highest_filled_orbital": {"eV": 0.02, "percent_on_the_guest": 18}, "lowest_empty_orbital": {"eV": 1.85, "percent_on_the_guest": 11}}}}, "HSE06": {"moments_and_shares": "Hirshfeld's and Voronoi's, in our DFT code", "by_charge": {"+1": {"nearest_atoms_Å": {"As": [2.51, 2.51], "Al": [2.54, 2.55, 2.55], "Sb": [2.58]}, "largest_move_of_a_host_atom_Å": 0.23, "the_cell's_moment_μB": 1, "moment_on_the_guest_μB": 0.14, "highest_filled_orbital": {"eV": -0.02, "percent_on_the_guest": 7}, "lowest_empty_orbital": {"eV": 0.64, "percent_on_the_guest": 13}}, "0": {"nearest_atoms_Å": {"As": [2.56, 2.56, 2.57, 2.78], "Al": [2.62, 2.63, 2.64, 3.04, 3.04, 3.06]}, "largest_move_of_a_host_atom_Å": 0.16, "the_cell's_moment_μB": 0, "highest_filled_orbital": {"eV": -0.01, "percent_on_the_guest": 7}, "lowest_empty_orbital": {"eV": 2.15, "percent_on_the_guest": 3}}}}, "DD-RSH-CAM": {"moments_and_shares": "Hirshfeld's and Voronoi's, in our DFT code", "by_charge": {"+1": {"nearest_atoms_Å": {"As": [2.5, 2.51], "Al": [2.54, 2.55, 2.55], "Sb": [2.58]}, "largest_move_of_a_host_atom_Å": 0.23, "the_cell's_moment_μB": 1, "moment_on_the_guest_μB": 0.15, "highest_filled_orbital": {"eV": -0.06, "percent_on_the_guest": 5}, "lowest_empty_orbital": {"eV": 0.79, "percent_on_the_guest": 12}}, "0": {"nearest_atoms_Å": {"As": [2.56, 2.56, 2.57, 2.78], "Al": [2.62, 2.64, 2.65, 3.04, 3.05, 3.06]}, "largest_move_of_a_host_atom_Å": 0.16, "the_cell's_moment_μB": 0, "highest_filled_orbital": {"eV": -0.04, "percent_on_the_guest": 5}, "lowest_empty_orbital": {"eV": 2.27, "percent_on_the_guest": 3}}}}}, "structure": {"host": {"relaxed_in": "r²SCAN", "relaxed_by": "our DFT code", "cell": {"a": 11.485}, "sites": [["Al", "16e", 0.13, 0.13, 0.13], ["Al", "16e", 0.6246, 0.6246, 0.6246], ["Sb", "4a", 0, 0, 0], ["As", "4b", 0.5, 0.5, 0.5], ["As", "24g", 0.5005, 0.25, 0.25]], "starting_structure": "an ordered model of a disordered alloy, made by putting other elements into a structure from the Materials Project or the Crystallography Open Database and relaxing it with the learned potential PET-OMat"}, "defect_in_r²SCAN": {"supercell_vectors_Å": [[0.0, 11.485, 0.0], [-11.485, 0.0, 0.0], [0.0, 0.0, 11.485]], "the_16_nearest_atoms_from_the_guest_by_charge_Å": {"+1": [["As", -0.98, 1.04, -2.06], ["As", 2.06, 1.02, 1.01], ["Al", 0.48, 2.45, -0.45], ["Al", -2.46, -0.35, -0.54], ["Al", 0.56, -0.36, 2.48], ["Sb", -1.05, -2.12, 1.06], ["As", 1.87, -1.88, -1.86], ["Al", 0.46, -0.48, -3.37], ["Al", 3.39, -0.48, -0.44], ["Al", 0.53, -3.46, -0.52], ["As", -0.97, 3.84, 0.99], ["As", -3.84, 0.96, 1.0], ["As", -0.98, 0.95, 3.86], ["Al", -2.4, 2.4, 2.42], ["As", -3.81, -1.93, -1.87], ["As", 1.93, 3.83, -1.9]], "0": [["As", -1.33, 1.37, -1.72], ["As", -1.34, -1.71, 1.36], ["As", 1.73, 1.36, 1.34], ["Al", -2.61, -0.1, -0.1], ["Al", 0.12, -0.1, 2.63], ["Al", 0.11, 2.64, -0.1], ["As", 1.62, -1.59, -1.6], ["Al", 0.16, -0.14, -3.03], ["Al", 0.16, -3.03, -0.14], ["Al", 3.05, -0.14, -0.14], ["As", -4.13, 1.28, 1.28], ["As", -1.26, 4.14, 1.28], ["As", -1.25, 1.28, 4.15], ["Al", -2.64, 2.66, 2.66], ["Sb", -4.12, -1.59, -1.59], ["Sb", 1.61, 4.15, -1.59]]}}}, "notes": {"on all the methods": ["Charges from +4 to −2 were calculated, in a supercell of 64 atoms whose images lie 11.5 Å apart. There, at one mean-value k-point, away from Γ, VASP relaxed 182 defect structures with PBEsol, and then, with r²SCAN, the best at each charge that the defect held. A relaxation stops, often at its first step in the second functional, once it is predicted to gain under 4 meV more in the first or 8 meV in the second (16 after its first step), and that gain is counted. One that runs out of steps may have up to 50 meV left. The size correction (after Kumagai and Oba) uses a static permittivity of 10.5. Of the structures in PBEsol, 108 began from random places, at charges of +3, +2, +1, 0 and −1, and 26 of these came to no usable end. An earlier best structure at each such charge was also relaxed further in PBEsol, towards a tolerance of 0.2 meV. Where PBEsol left other forms near the best there, the lowest few were relaxed in r²SCAN too. Last, ten in PBEsol began from the best structure of a nearby charge. That stage, with its finds carried to nearby charges, lowered the first supercell's own state by 0.06 eV at +1. Since the first supercell's size can decide between close structures, two more of them, at charges of +1 and 0, were relaxed in r²SCAN in a larger one too. No clearly lower state came of that.", "Only its likeliest places and some random ones were calculated, so a lower one may have been missed.", "A guest that takes a host atom's site, and leaves that atom between the others, can count as this defect too, but the search often misses such forms. The values aren't compared with those of the two as separate defects, which may cost less.", "Only the nearest neighbours are listed, so longer bonds may be left out.", "Every value leaves out spin–orbit coupling, which in r²SCAN narrows the host's gap by 0.13 eV (9%).", "The host was relaxed with its symmetry kept. On a coarser k-mesh that both codes took, VASP's gap with the supercell's PAW files differs from our DFT code's in HSE06 by +0.020 eV (+1.2%), and in DD-RSH-CAM by +0.085 eV (+4.8%). The conduction-band bottom is set by our DFT code's gap, so depths below it from VASP's cells would change by as much against VASP's own.", "DD-RSH-CAM's share of exact exchange comes from the electronic permittivity in r²SCAN, and wasn't made self-consistent. Fitted to the screening in the random-phase approximation on r²SCAN's bands, its inverse range is 1.18 Å⁻¹.", "The search can still miss a lower structure. In 91 settled defects of a random sample, twelve further random starting structures at each charge that they held lowered the least energy at some Fermi level by over 0.1 eV in 11, in r²SCAN's first supercell. The median of those falls was 0.4 eV (17% of the gap), and the largest 1.9 eV. Counting unstable charges too, 27 of 424 states fell by over 0.1 eV. This record's search had one more round than was tested there, and how often that still misses a structure wasn't measured.", "At a charge of +1, the search's last stage replaced its earlier state, for a gain of under 0.5 eV. That earlier state could still be the lower in a larger supercell or a hybrid.", "To scale any error here, 0.1 eV is 6% of this crystal's gap in HSE06. The tests and other runs of ours that the methods' notes cite mostly used earlier builds of the programs."], "on r²SCAN": ["Aligned by the mean electrostatic potential, HSE06's valence-band top lies 0.25 eV below r²SCAN's, and its conduction-band bottom 0.03 eV above r²SCAN's, whose gap is 1.37 eV with the supercell's settings. Unless it is said below, a deep level stays put while those edges move, so its depth changes by that edge's shift.", "With r²SCAN, VASP also relaxed the states that are stable or nearly so in a larger supercell, of 128 atoms whose images lie 16.2 Å apart, and corrected them likewise. That changed their energies by +0.09 eV at +1 and +0.01 eV at 0. In that cell they and the perfect crystal were last relaxed with four k-points in place of one, which by itself changed their energies by up to 0.06 eV. The results include those changes, while the structures and the relaxation that follows a capture are the first cell's. Any other charge takes the change of the nearest one that was repeated. Counting from the valence-band top, the first cell alone gave (+1/0) at 0.38 eV.", "No negative state was found to be stable in the gap (though the crossing (0/−1) lies only 0.30 eV inside the conduction band).", "At a charge of +1, with one unpaired electron and 51% of the atoms' spin on one Sb and one Pd, it has 2 As at 2.51 Å, 3 Al at 2.54 to 2.57 Å and 1 Sb at 2.59 Å. At a charge of 0, it has 4 As at 2.56 to 2.78 Å and 6 Al at 2.62 to 3.06 Å.", "These energies put the crystal 20 meV per atom above its competing phases of other formulas, which is within the functional's error, so it is taken as level with them, which narrows the chemical potentials' range or fixes them. From its element at 0 K, whatever else that would form, it costs 1.31 eV less.", "At a charge of +1 the defect can capture an electron from the conduction-band bottom, which frees 1.35 eV. The atoms then rearrange, by 35.3 amu^½ Å in mass-weighted distance, and give 0.17 eV to phonons, so the emission peaks at 1.18 eV. Of that relaxation, 0.03 eV is the correction for the cell's size, mostly for the ions' polarisation beyond it. The motion and its forces are only those within the cell. An atom moves by 1.5 Å or more, even to the nearest copy of the final structure. Any error in HSE06's gap passes into these energies. One pair of parabolas doesn't describe so long a move, so the phonons' energy, the Huang–Rhys factor and the barrier can't be trusted. This isn't the light of a transition within Pd's own d or f shells, which wasn't calculated. In our tests of an earlier version of this method in GaN, emission peaks were 0.15 to 0.9 eV too low, or 4 to 26% of its gap.", "Where Pd has a partly filled d or f shell, its levels are less sure, since r²SCAN misplaces such a shell.", "With the Fermi level at the valence-band top, the formation energy is 3.76 eV at a charge of +4 and 2.81 eV at +3. By these runs those charges are never stable, and in a larger cell the defect may not keep them.", "At a charge of +2, −1 and −2, where it isn't stable, the last carriers may be the band's own, which only so small a cell holds near the defect.", "The chemical potentials rest on energies at 0 K in r²SCAN, by our DFT code, of the elements, the host and any competing phases, each relaxed within its symmetry and searched for lower magnetic states in small cells. Those phases were picked from lists of known and predicted crystals by earlier calculations and learned potentials' estimates, so one may have been missed. Unmeasured cells that seem to be only the host with a little of the guest weren't counted."], "on HSE06": ["Our DFT code then relaxed the perfect cell and seven of the defect's structures in HSE06, on the same lattice. The perfect cell's atoms moved by up to 0.01 Å, which gained 0.00 eV, and the defect's structures were given the same moves beforehand. The valence-band top and the gap of 1.66 eV are HSE06's by our DFT code for the crystal's own cell, whose atoms were relaxed likewise, but on a k-mesh and with its symmetry kept. That widened the gap by 0.01 eV.", "At each structure's end our DFT code searched for a lower electronic state, with the net spin free. The atoms were held in that search, so it can miss a state that is lower only once they have moved. For the states that count it found none more than 0.03 eV lower.", "With r²SCAN, VASP also relaxed the states that are stable or nearly so in a larger supercell, of 128 atoms whose images lie 16.2 Å apart, and corrected them likewise. That changed their energies by +0.09 eV at +1 and +0.01 eV at 0. In that cell they and the perfect crystal were last relaxed with four k-points in place of one, which by itself changed their energies by up to 0.06 eV. HSE06 wasn't run in that cell, and its energies at those charges are given the same changes. Any other charge takes the change of the nearest one that was repeated.", "As the Fermi level rises through the gap, the defect's charge goes from +1 to 0. (+1/0) lies 0.14 eV above the valence-band top and 1.52 eV below the conduction-band bottom. No negative state was found to be stable in the gap (though the crossing (0/−1) lies only 0.29 eV inside the conduction band).", "Counting from the valence-band top, the study from r²SCAN's energies, in HSE06's gap of 1.65 eV on r²SCAN's structure, has (+1/0) at 0.30 eV.", "At a charge of +1, with one unpaired electron and 45% of the atoms' spin on one Sb and one Pd, it has 2 As at 2.51 Å, 3 Al at 2.55 Å and 1 Sb at 2.58 Å. At a charge of 0, it has 4 As at 2.56 to 2.78 Å and 6 Al at 2.62 to 3.06 Å.", "The defect's own relaxation in HSE06 gained 0.02 eV at +4, 0.03 eV at +3, 0.02 eV at +2, 0.03 eV at +1, 0.01 eV at 0, 0.02 eV at −1 and 0.02 eV at −2.", "Where Pd has a partly filled d or f shell, its levels are less sure, since its starting structures and spins come from semilocal functionals, and a hybrid too can misplace such a shell.", "The search can miss holes that are trapped on separate anions, and the hybrid was given a further start for them only where its notes say so, on one choice of atoms. So a state with several holes may lie lower than any here, by some tenths of an eV or more, which would move or add levels on the valence band's side."], "on DD-RSH-CAM": ["Our DFT code then relaxed the perfect cell and seven of the defect's structures in DD-RSH-CAM, on the same lattice. The perfect cell's atoms moved by up to 0.01 Å, which gained 0.00 eV, and the defect's structures were given the same moves beforehand. The valence-band top and the gap of 1.78 eV are DD-RSH-CAM's by our DFT code for the crystal's own cell, whose atoms were relaxed likewise, but on a k-mesh and with its symmetry kept. That hardly changed the gap. DD-RSH-CAM's share of exact exchange falls from 100% at short range to 12% at long range, which is the inverse of the crystal's electronic permittivity, and is half way between at 0.4 Å.", "At each structure's end our DFT code searched for a lower electronic state, with the net spin free. The atoms were held in that search, so it can miss a state that is lower only once they have moved. For the states that count it found none more than 0.03 eV lower.", "With r²SCAN, VASP also relaxed the states that are stable or nearly so in a larger supercell, of 128 atoms whose images lie 16.2 Å apart, and corrected them likewise. That changed their energies by +0.09 eV at +1 and +0.01 eV at 0. In that cell they and the perfect crystal were last relaxed with four k-points in place of one, which by itself changed their energies by up to 0.06 eV. DD-RSH-CAM wasn't run in that cell, and its energies at those charges are given the same changes. Any other charge takes the change of the nearest one that was repeated.", "As the Fermi level rises through the gap, the defect's charge goes from +1 to 0. (+1/0) lies 0.21 eV above the valence-band top and 1.57 eV below the conduction-band bottom. No negative state was found to be stable in the gap (though the crossing (0/−1) lies only 0.17 eV inside the conduction band).", "Counting from the valence-band top, the study from r²SCAN's energies, in HSE06's gap of 1.7 eV, has (+1/0) at 0.30 eV. That puts (+1/0) 1.35 eV below HSE06's conduction-band bottom.", "At a charge of +1, with one unpaired electron and 45% of the atoms' spin on one Sb and one Pd, it has 2 As at 2.51 Å, 3 Al at 2.55 Å and 1 Sb at 2.58 Å. At a charge of 0, it has 4 As at 2.56 to 2.78 Å and 6 Al at 2.62 to 3.06 Å.", "At a charge of −2 it can rearrange, but the best such structure that was found misses being stable by 0.65 eV where it comes nearest: it has 4 Al at 2.43 to 2.72 Å and 3 As at 2.62 to 2.66 Å.", "The defect's own relaxation in DD-RSH-CAM gained 0.01 eV at +4, 0.03 eV at +3, 0.02 eV at +2, 0.03 eV at +1, 0.01 eV at 0, 0.03 eV at −1 and 0.02 eV at −2.", "At a charge of +1 the defect can capture an electron from the conduction-band bottom, which frees 1.57 eV. The atoms then rearrange, by 35.1 amu^½ Å in mass-weighted distance, and give 0.21 eV to phonons, so the emission peaks at 1.36 eV. Of that relaxation, 0.03 eV is the correction for the cell's size, mostly for the ions' polarisation beyond it. The motion and its forces are only those within the cell. An atom moves by 1.5 Å or more, even to the nearest copy of the final structure. Any error in DD-RSH-CAM's gap passes into these energies. One pair of parabolas doesn't describe so long a move, so the phonons' energy, the Huang–Rhys factor and the barrier can't be trusted. This isn't the light of a transition within Pd's own d or f shells, which wasn't calculated. This hybrid's light, as it's calculated here, wasn't checked against measurement.", "Where Pd has a partly filled d or f shell, its levels are less sure, since its starting structures and spins come from semilocal functionals, and a hybrid too can misplace such a shell."]}, "run_times": ["HSE06 single point, with a search for lower states, in our DFT code (64 atoms): 387 s on 8 vCPUs (Intel Xeon).", "HSE06 relaxation, with a search for lower states, in our DFT code, 8 runs (64 to 65 atoms): 137 to 725 s each on 8 vCPUs (AMD EPYC).", "HSE06 band edges of the host in our DFT code, 2 runs (16 atoms): 43 s each on 16 vCPUs (Intel Xeon).", "HSE06 relaxation of the host's own cell in our DFT code (16 atoms): 30 s on 8 vCPUs (AMD EPYC).", "DD-RSH-CAM single point, with a search for lower states, in our DFT code, 2 runs (64 to 65 atoms): 416 to 509 s each on 8 vCPUs (Intel Xeon).", "DD-RSH-CAM relaxation, with a search for lower states, in our DFT code, 9 runs (64 to 65 atoms): 352 to 1,953 s each on 8 vCPUs (AMD EPYC, Intel Xeon).", "DD-RSH-CAM band edges of the host in our DFT code (16 atoms): 89 s on 16 vCPUs (Intel Xeon).", "DD-RSH-CAM relaxation of the host's own cell in our DFT code (16 atoms): 45 s on 8 vCPUs (AMD EPYC).", "HSE06 single point of a reference in our DFT code (1 atoms): 12 s on 8 vCPUs (AMD EPYC).", "r²SCAN single point, with a search for lower states, in our DFT code, 3 runs (64 to 65 atoms): 60 to 114 s each on 8 vCPUs (Intel Xeon).", "r²SCAN single point of a reference in our DFT code (1 atoms): 3 s on 8 vCPUs (AMD EPYC).", "G₀W₀ of the host in our DFT code (16 atoms): 87 s on 16 vCPUs (Intel Xeon).", "G₀W₀ of a doped supercell in our DFT code (65 atoms): 72 s on 16 vCPUs (AMD EPYC)."]}